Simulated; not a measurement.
{"material": "amorphous SiO₂/largely crystalline HfO₂ with an oxide layer of 75% Ac and 25% Lu", "family": "dipole layers between amorphous silica and largely crystalline hafnia", "design": {"dopant": "Ac", "codopant": "Lu", "share": 25}, "added_cations_1e14_per_cm2": {"Ac": 5.44, "Lu": 1.81}, "method": "Learned potentials made this structure. NEP89 quenched the two films, and PET-MAD relaxed them, and then, with every mass set to 25 u, melted the middle of the stack at 5000 K, held it at 3200 K for 4.5 ps, cooled it to 1400 K in 9 ps and then to 100 K, and relaxed it. r²SCAN at 500 eV (PAW, Γ point, dipole correction) then relaxed it for up to 12 steps, towards 0.12 eV/Å. Atoms tagged 0 stayed where the potentials put them, and those tagged 2 moved as one body. The undoped stacks' and crystalline oxides' values were calculated beforehand in the DFT code, with the same PAW files. A threshold shift is the vacuum step of a blank, which is the same stack with a layer of HfO₂, less this stack's.", "check_against_measurements": "This method missed its check: for six elements, differences between mean shifts were 0.32 V off, where 0.25 was allowed and predicting no change gives 0.44. That supports a large change's direction, and not its size. The other quantities are unchecked. No measured shift was compared for Ac. No measured shift was compared for Lu.", "limits": "There is no silicon channel, gate metal or fixed charge, and the layer was put at the interface by hand. The potentials have no explicit long-range electrostatics. PET-MAD's energies favour large dipoles more than r²SCAN's do, so it probably exaggerates differences between layers. The slab's free faces can set its gap. The melt's height is fixed by an assumed volume for each oxide, which the added thickness mostly repeats.", "note": "This is one small glass. Its step scatters from glass to glass by 0.6 to 1.2 V, depending on the layer, so only the mean of many is a prediction. A state's shares are as the DFT code divides it among the atoms, and another division would give other shares.", "zero_of_the_shifts": "The blank only adds HfO₂ to HfO₂, which should shift nothing, yet its vacuum step lies 0.26 ± 0.05 V from that of the stack with no layer, for an unknown cause. So the zero of these shifts is unsure by about that much, and those from the blank were mostly more negative than the measured ones.", "threshold_shift_of_all_cells_V": {"mean": -0.499, "standard_error": 0.071, "cells": 128, "mean_from_the_stack_with_no_layer": -0.234}, "r2SCAN": {"vacuum_step_hafnia_less_silica_eV": -0.551, "slab_gap_eV": 4.0, "highest_filled_state_shares": {"Si": 0.01, "O": 0.94, "Hf": 0.02, "Ac": 0.02, "Lu": 0.0}, "lowest_empty_state_shares": {"Si": 0.26, "O": 0.63, "Hf": 0.01, "Ac": 0.04, "Lu": 0.06}, "threshold_shift_V": -1.47, "largest_force_left_eV_per_angstrom": 0.078, "dopants": {"Ac": {"effective_coordination_number": 5.76, "oxygen_bond_angstrom": 2.547, "share_of_its_oxygens_on_Si": 0.37, "share_of_its_oxygens_on_Hf": 0.73}, "Lu": {"effective_coordination_number": 4.62, "oxygen_bond_angstrom": 2.162, "share_of_its_oxygens_on_Si": 0.71, "share_of_its_oxygens_on_Hf": 0.14}}, "Si_O_Si_bridges": 39, "oxygens_on_one_Si": 17, "O_O_bonds": 0}, "structure_from_the_learned_potentials": {"cell_angstrom": [10.5, 10.5, 29.0], "elements": "Si O O Si O O Si O O O O O O O O O O O Si Si O Si O O O O Si Si O O Si O O Si Si O Si O Si Si O O O O Si Si O O O O O O O Si Si O O O Si Si Si O O Si O O O Si O O O Si O Hf Hf O Hf O O O Hf O O Hf O O O O O O Hf Hf Hf O O O O Hf O Hf Hf O O Hf Hf O O Hf O Hf Hf O Hf O Hf O Hf O O O O O Hf O O Hf O O O Hf O O O O O O O O O O O Hf O Hf Ac O Lu O O O O O O O O Ac Ac O O Ac Ac O Lu Ac", "tags": "11011001011100100110111101100100010001010000011110010010001101101000101011122212211221222112121122221112122112222112111122112212112121122122111211111111111111111111", "positions_angstrom": [[5.21, 9.229, 10.784], [3.452, 6.706, 9.536], [6.627, 9.704, 5.163], [9.01, 0.96, 10.116], [6.652, 4.062, 12.387], [6.718, 4.893, 7.357], [4.509, 2.993, 8.07], [5.878, 2.914, 8.982], [7.6, 8.615, 7.455], [9.753, 2.38, 9.933], [5.433, 5.901, 11.083], [6.323, 8.542, 9.81], [5.556, 5.339, 5.02], [1.045, 4.351, 5.68], [4.158, 10.072, 9.765], [8.348, 3.036, 8.02], [1.243, 9.675, 5.294], [7.513, 4.734, 9.922], [4.587, 4.627, 16.756], [0.204, 8.68, 6.07], [2.819, 5.976, 11.999], [0.798, 9.334, 12.01], [9.844, 9.816, 12.439], [0.85, 8.417, 10.555], [4.457, 6.346, 7.139], [8.14, 1.234, 11.438], [3.963, 6.59, 11.097], [7.862, 9.688, 6.24], [9.864, 2.401, 5.983], [1.875, 2.16, 10.264], [4.021, 10.445, 8.179], [7.293, 3.114, 5.572], [2.915, 6.08, 5.046], [0.65, 3.119, 9.62], [3.371, 5.82, 8.202], [4.822, 3.277, 6.49], [7.117, 3.914, 8.6], [8.992, 8.253, 9.556], [1.555, 5.878, 5.936], [6.928, 5.291, 11.368], [3.652, 4.265, 8.619], [3.831, 10.454, 5.059], [1.917, 5.953, 7.517], [3.85, 1.557, 8.269], [6.113, 4.17, 6.018], [2.7, 1.27, 11.243], [7.962, 6.276, 12.114], [5.689, 4.816, 17.974], [4.28, 8.157, 11.545], [1.891, 1.73, 5.912], [5.171, 9.845, 7.198], [10.33, 0.021, 9.785], [8.015, 0.734, 6.728], [0.844, 2.901, 6.417], [8.992, 3.706, 19.233], [9.223, 9.119, 5.562], [2.683, 10.059, 7.344], [0.941, 3.118, 8.03], [10.427, 8.98, 9.279], [7.644, 9.01, 9.017], [2.395, 0.167, 5.857], [5.448, 4.695, 15.395], [3.994, 1.718, 11.964], [8.362, 2.306, 6.549], [7.877, 0.117, 9.234], [4.749, 7.971, 5.14], [0.517, 7.113, 5.679], [4.431, 6.442, 5.525], [1.321, 8.355, 13.163], [0.293, 8.938, 7.677], [0.673, 4.513, 10.347], [5.069, 9.499, 5.599], [8.624, 6.937, 16.474], [6.632, 2.035, 19.93], [6.871, 9.201, 16.288], [3.796, 8.921, 22.161], [4.913, 7.172, 22.45], [6.278, 0.169, 23.922], [2.455, 0.106, 19.816], [3.794, 5.426, 22.162], [4.911, 0.171, 22.447], [5.13, 7.16, 20.276], [1.865, 1.458, 14.915], [7.577, 8.915, 23.551], [3.796, 1.923, 22.159], [7.695, 3.935, 20.175], [9.046, 5.418, 22.162], [6.322, 1.915, 21.964], [8.721, 0.165, 23.972], [3.496, 5.812, 17.159], [1.148, 8.93, 19.805], [2.328, 8.919, 23.554], [9.152, 7.25, 18.44], [3.472, 3.673, 23.974], [10.349, 3.448, 20.128], [8.287, 0.334, 16.548], [8.721, 3.664, 23.971], [4.911, 3.674, 22.447], [8.726, 7.167, 23.978], [7.573, 1.914, 23.548], [9.102, 0.248, 18.382], [2.553, 7.841, 18.866], [0.404, 1.34, 17.997], [2.325, 1.922, 23.55], [3.826, 7.808, 17.206], [1.029, 3.672, 23.923], [9.048, 8.915, 22.161], [6.143, 5.406, 19.858], [7.58, 6.941, 19.702], [10.165, 7.167, 22.453], [10.161, 3.666, 22.448], [1.076, 8.91, 21.97], [7.576, 5.416, 23.551], [10.353, 0.117, 20.295], [6.432, 8.865, 19.831], [3.477, 7.174, 23.98], [1.98, 2.229, 16.724], [0.481, 6.619, 17.335], [7.768, 8.736, 14.572], [8.411, 2.348, 18.507], [6.324, 8.913, 21.966], [6.284, 7.167, 23.924], [9.97, 5.138, 16.188], [3.79, 3.221, 16.592], [6.279, 3.67, 23.922], [2.325, 5.422, 23.554], [7.782, 8.891, 18.189], [1.072, 1.915, 21.966], [5.219, 0.185, 20.383], [1.195, 1.718, 19.847], [6.324, 5.417, 21.965], [10.338, 9.052, 18.171], [1.074, 5.416, 21.968], [5.183, 3.639, 20.384], [2.517, 2.794, 18.906], [3.472, 0.173, 23.972], [9.045, 1.914, 22.158], [5.061, 9.207, 18.264], [1.034, 7.166, 23.929], [1.03, 0.171, 23.923], [5.619, 1.763, 18.257], [4.118, 0.506, 18.647], [5.576, 0.047, 15.744], [10.162, 0.166, 22.448], [0.262, 8.32, 15.481], [3.06, 0.446, 17.008], [6.212, 2.09, 11.973], [10.437, 6.108, 14.482], [5.923, 10.16, 11.875], [7.655, 0.222, 19.853], [5.582, 7.62, 16.164], [10.491, 7.235, 20.143], [8.371, 4.194, 15.498], [2.687, 8.475, 15.784], [0.918, 3.953, 16.8], [3.515, 10.429, 14.546], [1.734, 5.341, 18.997], [6.87, 1.442, 13.797], [1.972, 0.02, 11.893], [0.484, 6.09, 12.04], [7.126, 6.108, 14.544], [9.254, 5.01, 18.328], [7.82, 10.202, 13.026], [6.803, 2.36, 16.003]]}, "structure_after_r2SCAN": {"cell_angstrom": [10.5, 10.5, 29.0], "elements": "Si O O Si O O Si O O O O O O O O O O O Si Si O Si O O O O Si Si O O Si O O Si Si O Si O Si Si O O O O Si Si O O O O O O O Si Si O O O Si Si Si O O Si O O O Si O O O Si O Hf Hf O Hf O O O Hf O O Hf O O O O O O Hf Hf Hf O O O O Hf O Hf Hf O O Hf Hf O O Hf O Hf Hf O Hf O Hf O Hf O O O O O Hf O O Hf O O O Hf O O O O O O O O O O O Hf O Hf Ac O Lu O O O O O O O O Ac Ac O O Ac Ac O Lu Ac", "tags": "11011001011100100110111101100100010001010000011110010010001101101000101011122212211221222112121122221112122112222112111122112212112121122122111211111111111111111111", "positions_angstrom": [[5.219, 9.132, 10.742], [3.49, 6.69, 9.535], [6.627, 9.704, 5.163], [9.026, 0.871, 10.136], [6.693, 3.919, 12.249], [6.718, 4.893, 7.357], [4.509, 2.993, 8.07], [5.88, 2.918, 8.966], [7.6, 8.615, 7.455], [9.718, 2.31, 9.919], [5.508, 5.863, 11.042], [6.349, 8.441, 9.793], [5.556, 5.339, 5.02], [1.045, 4.351, 5.68], [4.204, 9.974, 9.716], [8.348, 3.036, 8.02], [1.243, 9.675, 5.294], [7.578, 4.753, 9.861], [4.692, 3.984, 16.638], [0.204, 8.68, 6.07], [2.914, 5.821, 11.983], [0.846, 9.223, 12.007], [9.858, 9.572, 12.429], [0.903, 8.354, 10.524], [4.457, 6.346, 7.139], [8.212, 1.037, 11.495], [4.014, 6.497, 11.089], [7.862, 9.688, 6.24], [9.864, 2.401, 5.983], [1.826, 2.169, 10.324], [4.021, 10.445, 8.179], [7.293, 3.114, 5.572], [2.915, 6.08, 5.046], [0.604, 3.078, 9.612], [3.371, 5.82, 8.202], [4.822, 3.277, 6.49], [7.117, 3.914, 8.6], [9.016, 8.201, 9.543], [1.555, 5.878, 5.936], [6.985, 5.212, 11.318], [3.652, 4.265, 8.619], [3.831, 10.454, 5.059], [1.917, 5.953, 7.517], [3.85, 1.557, 8.269], [6.113, 4.17, 6.018], [2.637, 1.29, 11.32], [8.055, 6.121, 12.09], [5.82, 4.094, 17.854], [4.296, 8.076, 11.546], [1.891, 1.73, 5.912], [5.171, 9.845, 7.198], [10.349, -0.034, 9.773], [8.015, 0.734, 6.728], [0.844, 2.901, 6.417], [9.145, 3.024, 19.112], [9.223, 9.119, 5.562], [2.683, 10.059, 7.344], [0.941, 3.118, 8.03], [10.453, 8.927, 9.288], [7.664, 8.958, 9.026], [2.395, 0.167, 5.857], [5.574, 4.034, 15.294], [4.019, 1.652, 11.906], [8.362, 2.306, 6.549], [7.88, 0.064, 9.234], [4.749, 7.971, 5.14], [0.517, 7.113, 5.679], [4.431, 6.442, 5.525], [1.463, 8.263, 13.136], [0.293, 8.938, 7.677], [0.597, 4.5, 10.258], [5.069, 9.499, 5.599], [8.759, 6.3, 16.379], [6.782, 1.343, 19.814], [6.95, 8.631, 16.16], [3.916, 8.178, 22.03], [5.034, 6.43, 22.319], [6.399, -0.573, 23.791], [2.529, -0.689, 19.737], [3.915, 4.684, 22.03], [5.031, -0.571, 22.316], [5.226, 6.426, 20.141], [1.933, 0.834, 14.791], [7.697, 8.173, 23.42], [3.916, 1.181, 22.028], [7.85, 3.242, 20.062], [9.167, 4.676, 22.031], [6.443, 1.173, 21.833], [8.841, -0.577, 23.841], [3.644, 5.184, 17.054], [1.258, 8.192, 19.681], [2.448, 8.177, 23.423], [9.234, 6.557, 18.326], [3.592, 2.931, 23.843], [10.511, 2.729, 19.987], [8.452, -0.339, 16.44], [8.841, 2.922, 23.84], [5.031, 2.932, 22.316], [8.846, 6.425, 23.847], [7.694, 1.172, 23.417], [9.194, -0.454, 18.284], [2.648, 7.118, 18.76], [0.53, 0.638, 17.868], [2.446, 1.179, 23.418], [3.932, 7.189, 17.081], [1.15, 2.93, 23.792], [9.168, 8.173, 22.03], [6.28, 4.705, 19.727], [7.671, 6.229, 19.566], [10.285, 6.425, 22.322], [10.281, 2.924, 22.317], [1.197, 8.168, 21.839], [7.696, 4.674, 23.42], [10.451, -0.597, 20.174], [6.472, 8.202, 19.664], [3.598, 6.432, 23.849], [2.105, 1.543, 16.585], [0.594, 5.98, 17.25], [7.896, 8.229, 14.457], [8.568, 1.652, 18.408], [6.444, 8.171, 21.835], [6.404, 6.425, 23.793], [10.172, 4.543, 16.045], [3.865, 2.6, 16.5], [6.4, 2.928, 23.791], [2.446, 4.68, 23.422], [7.863, 8.219, 18.081], [1.193, 1.173, 21.835], [5.305, -0.521, 20.248], [1.292, 0.952, 19.717], [6.444, 4.675, 21.834], [10.437, 8.364, 18.063], [1.194, 4.673, 21.837], [5.326, 2.905, 20.261], [2.847, 1.738, 18.808], [3.592, -0.569, 23.841], [9.166, 1.172, 22.027], [5.136, 8.572, 18.127], [1.154, 6.424, 23.798], [1.15, -0.571, 23.792], [5.796, 1.05, 18.148], [4.127, 0.004, 18.579], [5.764, -0.528, 15.458], [10.282, -0.576, 22.317], [0.285, 7.861, 15.466], [3.254, -0.215, 16.843], [6.258, 1.897, 12.024], [10.612, 5.633, 14.407], [5.932, 10.035, 11.854], [7.761, -0.485, 19.76], [5.659, 7.045, 15.968], [10.596, 6.502, 20.034], [8.551, 3.632, 15.412], [2.735, 7.846, 15.72], [1.061, 3.29, 16.76], [3.593, 9.719, 14.376], [1.817, 4.716, 18.868], [6.985, 1.195, 13.774], [1.939, -0.03, 11.84], [0.52, 5.98, 12.011], [7.243, 5.553, 14.479], [9.399, 4.328, 18.212], [7.834, 9.893, 13.06], [6.966, 1.843, 16.032]]}, "run_times": ["melt and quench of 2 cells with the learned potential PET-MAD, 64 runs (164 atoms): 3,224 to 7,169 s each on 4 vCPUs (AMD EPYC, Intel Xeon).", "r²SCAN relaxation, 128 runs (164 atoms): 343 to 2,541 s each on 16 vCPUs (AMD EPYC, Intel Xeon).", "HSE06 single point, 4 runs (164 atoms): 760 to 2,092 s each on 16 vCPUs (AMD EPYC, Intel Xeon)."]}